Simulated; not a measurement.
{"formula": "Cs2ZrF6", "space_group": "P-3m1", "property": "point defect", "of": {"defect": "Sc on Zr's site"}, "method": {"name": "HSE06 supercell at one k-point, with the atoms held where r²SCAN left them after a search in PBEsol, and corrected for its size", "program": "VASP 6.6.1, with our DFT code for the band gap and the permittivities, and pydefect 0.10.1 for the correction", "known_error": "Only two deep acceptors' levels were checked, which were 0.06 and 0.13 eV deeper than measured; it binds localised holes less deeply than our study in r²SCAN, by up to 2 eV in the widest gaps."}, "notes": ["Charges from +1 to −1 were calculated, in a supercell of 54 atoms whose images lie 10.0 Å apart. There, at one mean-value k-point, away from Γ, VASP relaxed ten defect structures with PBEsol, and then, with r²SCAN, the best at each charge that the defect held. A relaxation stops, often at its first step in the second functional, once it is predicted to gain under 4 meV more in the first or 8 meV in the second, and that gain is counted. One that runs out of steps may have up to 50 meV left. The size correction (after Kumagai and Oba) uses a static permittivity of 7.5 to 7.6 by axis.", "Where Sc has a partly filled d or f shell, its levels are less sure, since its structures and spins come from semilocal functionals, and a hybrid too can misplace such a shell.", "Only the nearest neighbours are listed, so longer bonds may be left out.", "The remaining notes are on the crystal's structure and ground state.", "The gap of a halide in r²SCAN is typically 25 to 35% too narrow, by our tests."], "caution": "Some of these results are doubtful; see the notes after them.", "structure": {"cell": {"a": 6.4, "c": 4.977}, "sites": [["Cs", "2d", "1/3", "2/3", 0.3023], ["Zr", "1a", 0, 0, 0], ["F", "6i", 0.1521, 0.8479, 0.7771]], "relaxed_in": "r²SCAN", "starting_structure": "a measured one from the Crystallography Open Database"}, "values": {"host_band_gap_eV": 9.22, "stable_charges": [0, -1], "further_charges_may_be_stable": true, "transition_levels": [{"charges": "0/-1", "above_valence_band_eV": 2.12, "below_conduction_band_eV": 7.1}]}, "ground_state": {"method": "r²SCAN", "program": "our DFT code", "energy_above_hull_meV_per_atom": 0, "magnetic_order": "none"}, "notes_on_the_results": {"notes": ["VASP then ran HSE06 on two of the defect's structures and on the perfect cell, with the atoms held. Those are the states that were stable in r²SCAN or might become so, with any other spin that lay lowest in PBEsol but that neither of the two could hold, and the hybrid hasn't tested any other charge. The valence-band top is the perfect cell's highest level, moved by r²SCAN's step from its k-point to the true top, and the gap of 9.2 eV is HSE06's by our DFT code.", "As the Fermi level rises through the gap, the defect's charge goes from 0 to −1. (0/−1) lies 2.12 eV above the valence-band top and 7.10 eV below the conduction-band bottom. No positive state was found to be stable in the gap (but no starting structure put a second hole into the first one's distortion).", "Counting from the valence-band top, the study from r²SCAN's energies, in the same gap, has (0/−1) at 3.52 eV. That study's energy at a charge of 0 isn't plain r²SCAN's, whose self-interaction tends to spread a carrier. The trapped hole's energy is taken from its orbital, as calculated in the same structure without that carrier.", "At a charge of −1, it has 6 F at 2.04 Å, where Zr had 6 F at 2.02 Å. At a charge of 0, with one unpaired electron and 98% of the atoms' spin on two F, it has 6 F at 1.95 to 2.16 Å, where Zr had 6 F at 2.02 Å, and lies 0.3 Å off the site.", "With self-interaction taken out, the study in r²SCAN traps a hole 3.52 eV from the valence-band top, at a charge of 0. Methods can differ by half an eV or more on such a carrier, even on one structure.", "HSE06 often makes so wide a gap too narrow, by a few tenths of an eV or, in the widest, by over 2 eV, so levels may lie further from one edge or both than is given, and one just inside the true gap may be missed.", "The remaining notes are on the crystal's structure and ground state.", "Learned potentials relaxed some other structures of this formula and put them higher, and DFT didn't calculate them, so one may still be lower."]}, "run_times": {"this_property": ["Our DFT code, r²SCAN single point (9 atoms, 60 k-points): 10 s on 4 vCPUs (Intel Xeon).", "Our DFT code, HSE06 single point with band energies (9 atoms, 36 k-points, bands at 2 k-points): 24 s on 16 vCPUs (Intel Xeon).", "Our DFT code, r²SCAN single point with band energies (9 atoms, 150 k-points, bands at 4 k-points): 12 s on 4 vCPUs (Intel Xeon).", "Our DFT code, r²SCAN DFPT Γ-point phonons, permittivity and Born charges with their ground state (9 atoms, 60 k-points, further k-points of its own for the field's response): 15 s on 16 vCPUs (AMD EPYC).", "pydefect, finite-size charge corrections, 16 runs: 2 to 4 s each on 4 vCPUs, summing to 40 s.", "Its runs, timed or not, include those on the perfect crystal, and the semilocal search for the defect's structures."]}}